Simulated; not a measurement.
{"formula": "ThO2", "space_group": "Fm-3m", "property": "the elastic constants, and the bulk, shear and Young's moduli", "method": {"name": "small strains, starting from the crystal as relaxed in revTPSS", "program": "VASP 6.6.1", "run_in": "revTPSS", "as_run": ["VASP strained the relaxed crystal, in revTPSS."], "in_general": "The cell is strained slightly along each independent direction, its atoms are relaxed, and the elastic constants are read from the stresses, in the ground state's own method and magnetic order. The moduli are Hill's means for a dense polycrystal at 0 K. They say how a perfect crystal gives at first, and nothing of when it yields or breaks. Our DFT code, VASP or ABINIT gives the forces and stresses, and our own scripts fit the constants to them. Outside our DFT code they also relax the atoms, and they correct VASP's stress for its cutoff."}, "notes": ["VASP strained the relaxed crystal, in revTPSS."], "values": {"bulk_modulus_in_GPa": 196, "shear_modulus_in_GPa": 93, "Young's_modulus_in_GPa": 241}, "structure": {"cell": {"a": 5.595}, "sites": [["Th", "4a", 0, 0, 0], ["O", "8c", 0.25, 0.25, 0.25]], "relaxed_in": "revTPSS", "starting_structure": "a measured one from the Crystallography Open Database"}, "notes_on_the_results": {"notes": ["Elastic constants in GPa (atoms relaxed under strains of about 1%): C₁₁ = 362, C₁₂ = 113, C₄₄ = 76.6.", "A polycrystal, by Hill's mean: bulk modulus 196 GPa, shear modulus 93.0 GPa, Young's modulus 241 GPa, Poisson's ratio 0.30."]}, "run_times": {"this_calculation": ["The learned potential PET-OMat, finite-difference Hessian to precondition DFT's relaxation, 2 runs (3 atoms): 7 to 8 s each on 4 vCPUs (AMD EPYC).", "VASP, revTPSS relaxation in a fixed cell for the elastic constants, 2 runs (3 atoms, 432 k-points, 2 steps): 50 to 51 s each on 4 vCPUs (Intel Xeon).", "Together these used 7.7 vCPU-minutes."]}}